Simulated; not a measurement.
{"fragment": "Zn(Me-amd)(C2H5)", "formula": "ZnC6H14N2", "abbreviations": {"Me-amd": "N,N'-dimethylacetamidinate, C4H9N2"}, "face": "Ru(0001)", "about": "Part of a network of reactions for the thermal atomic layer deposition of Ru on itself. The slab was cut from the crystal at rev-vdW-DF2's lattice (a = 2.711, c = 4.276 Å), and is 6.4 Å thick, with its lowest 50% of atoms held. In rev-vdW-DF2's tests of this slab with Cl, CO and an adatom, a finer k-mesh than the energies' moved an energy of adsorption by up to 0.01 eV (0.5%), a wider cell (where the site was the same) by 0.01 eV (0.6%), and more held layers by 0.07 eV (3.3%), where the percentages are of those energies' mean size.", "method": "Plane-wave PAW DFT. rev-vdW-DF2 made the structures and vibrations, from starts that learned potentials proposed, and r²SCAN+rVV10, optB88-vdW and RPBE are single points on those structures. optB88-vdW is close kin to rev-vdW-DF2, so their agreement shows little, and RPBE has no dispersion, so it binds large fragments too weakly. A star marks what is adsorbed. Each fragment is alone in its cell on a clean face, where a film that grows is crowded and rough. Energies are electronic, with no zero-point energy unless they say so. The slab is Ru64, with its lowest 32 atoms held, in a cell of 1.02 nm² by 25 Å, with a dipole correction. Its k-mesh is 2×2 shifted for structures and 3×3 shifted for energies, which are extrapolated from a Gaussian smearing of 0.2 eV. Each energy had a search for lower electronic states. rev-vdW-DF2's also tested for a magnet, and the other methods have spin only where it found one. Free molecules and solids were relaxed in rev-vdW-DF2 too, in cells and meshes of their own, and each method has one cutoff for them and the slab. Atoms count as bonded within 1.22 times the sum of their covalent radii plus 0.1 Å, and hollows of different stacking aren't told apart. Wavenumbers are with the slab held still, so by the reduced mass the stretch of a bond to one of its atoms is too low, by up to about half where that atom is much the lighter.", "search": "The learned potential PET-MAD relaxed 112 starts, which were made by docking it at random sites. It then tried 96 changes to the lowest. Another learned potential relaxed 144 more starts. DFT relaxed 6 of the proposed structures.", "known_errors": ["Against 9 binding energies of H, O and small molecules on Ru, Rh and Ir, derived from measurements, the mean absolute error was 0.33 eV (29% of the mean size) in rev-vdW-DF2, 0.49 (43%) in r²SCAN+rVV10, 0.33 (29%) in optB88-vdW and 0.29 (25%) in RPBE. In rev-vdW-DF2, all of them were too strong. RPBE's error is mostly that of NH₃ and two alkanes, which it binds too weakly or not at all. In rev-vdW-DF2, 7 differences between them of over 0.2 eV (0.61 on average) were 25% off, and 100% had the right sign. So rev-vdW-DF2 missed our pass mark (0.2 eV and 25%, with differences under 50% off and 85% right in sign). Trends between faces are barely tested. No measured case had a halogen, a precursor or a large ligand, or was on Mo or a compound.", "In all 26 whole reactions that were checked against tabulated enthalpies (of metal halides, carbonyls and RuO₄), all four methods put the way from the gaseous precursor to the film too far uphill, by a mean 1.6 to 1.9 eV a molecule (47% to 57% of the mean size). Their spread doesn't show this error, and how it's shared among the steps is unknown.", "A random 75 early fragments were searched again, about three times as hard and from another seed. In rev-vdW-DF2 that found a state over 0.1 eV lower (3% of a mean formation energy) in 6 of them, by at most 0.8 eV. The larger ones among them had had about 50 to 65 starts on PET-MAD, where later ones have 112."], "first_starts_that_became_something_else_on_PET-MAD": {"Zn(C2H5)* + Me-amd*": 63, "Zn(Me-amd)* + C2H5*": 6}, "outcome": "No minimum was found in which it stays whole. In rev-vdW-DF2 the lowest of its starts relaxed to Zn(C2H5)* + Me-amd*.", "run_times": ["a search for a fragment's poses with the learned potential PET-MAD (87 atoms): 1,510 s on 16 vCPUs (Intel Xeon).", "relaxations with a learned potential, and not DFT (87 atoms): 28 s on one shared H100.", "rev-vdW-DF2 relaxation of a slab, 7 runs (64 to 87 atoms): 29 to 1,349 s each on 16 vCPUs (AMD EPYC, Intel Xeon).", "rev-vdW-DF2 single point on a slab, with a search for lower electronic states, 2 runs (64 atoms): 18 to 319 s each on 16 vCPUs (AMD EPYC).", "r²SCAN+rVV10 single point on a slab, with a search for lower electronic states (64 atoms): 115 s on 16 vCPUs (AMD EPYC).", "optB88-vdW single point on a slab, with a search for lower electronic states (64 atoms): 35 s on 16 vCPUs (AMD EPYC).", "RPBE single point on a slab, with a search for lower electronic states (64 atoms): 31 s on 16 vCPUs (AMD EPYC)."]}